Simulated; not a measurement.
{"formula": "C14H12BBrF4O2", "space_group": "P-1", "property": "effective masses", "method": {"name": "r²SCAN+rVV10 without spin–orbit coupling or phonons, as the bare bands' conductivity masses, averaged over each edge's carriers at 300 K", "program": "The DFT code and BoltzTraP2 26.3.1"}, "notes": ["A carrier's mass is the harmonic mean over directions.", "The distance to the next band is the least at one k-point, among the states within 0.1 eV of the edge.", "A density-of-states mass gives the effective density of states at 300 K, and can lie under the conductivity mass where a band isn't parabolic.", "Values are capped at 50 mₑ. A heavier mass is only rough, and the interpolation's noise can make it far too light.", "Coordinates of k are in the reciprocal axes of the conventional cell.", "The remaining notes are on the crystal's structure and ground state.", "In a crystal of molecules, the gap in r²SCAN+rVV10 was typically 35 to 45% narrower than by G₀W₀ in our tests."], "structure": {"cell": {"a": 7.96, "b": 9.83, "c": 10.016, "alpha": 88.87, "beta": 72.57, "gamma": 67.4}, "sites": [["C", "2i", 0.032, 0.3326, 0.1408], ["C", "2i", 0.053, 0.4584, 0.69], ["C", "2i", 0.0762, 0.5821, 0.7319], ["C", "2i", 0.0919, 0.5775, 0.2186], ["C", "2i", 0.1758, 0.9304, 0.7264], ["C", "2i", 0.1735, 0.3717, 0.0512], ["C", "2i", 0.183, 0.0253, 0.8242], ["C", "2i", 0.1705, 0.3733, 0.5508], ["C", "2i", 0.2043, 0.4926, 0.0908], ["C", "2i", 0.2735, 0.7801, 0.7287], ["C", "2i", 0.2798, 0.9683, 0.9206], ["C", "2i", 0.2724, 0.1504, 0.4083], ["C", "2i", 0.3755, 0.7189, 0.8203], ["C", "2i", 0.3744, 0.8162, 0.9195], ["H", "2i", 0.0082, 0.2381, 0.1108], ["H", "2i", 0.0965, 0.9732, 0.6534], ["H", "2i", 0.1179, 0.6696, 0.252], ["H", "2i", 0.1117, 0.1439, 0.8238], ["H", "2i", 0.2609, 0.3061, 0.9507], ["H", "2i", 0.21, 0.0704, 0.4053], ["H", "2i", 0.2699, 0.2151, 0.319], ["H", "2i", 0.2859, 0.0415, 0.9967], ["H", "2i", 0.3176, 0.5199, 0.0215], ["H", "2i", 0.4193, 0.095, 0.4103], ["H", "2i", 0.4478, 0.774, 0.9959], ["H", "2i", 0.4528, 0.6001, 0.8134], ["B", "2i", 0.4013, 0.7828, 0.2862], ["O", "2i", 0.1562, 0.2451, 0.5386], ["O", "2i", 0.266, 0.4207, 0.458], ["Br", "2i", 0.2652, 0.642, 0.5994], ["F", "2i", 0.2006, 0.8395, 0.341], ["F", "2i", 0.4692, 0.6421, 0.2117], ["F", "2i", 0.4585, 0.878, 0.1959], ["F", "2i", 0.4785, 0.7683, 0.3977]], "relaxed_in": "r²SCAN+rVV10", "starting_structure": "a measured one from the Crystallography Open Database"}, "values": {"electron_mass_mₑ": 20, "electron_masses_by_direction_mₑ": {"at 5° from [10−1]": 9.6, "at 9° from [101]": 37, "at 4° from the normal to the ac plane": "over 50"}, "electron_density_of_states_mass_mₑ": 11, "effective_density_of_conduction_states_at_300_K_per_cm3": 9.8e+20, "conduction_bottom_at": "Γ", "distance_to_the_next_conduction_band_eV": 0.0, "hole_mass_mₑ": 9.5, "hole_masses_by_direction_mₑ": {"at 5° from [1−1−1]": 5.4, "at 9° from a": 9.5, "at 6° from [01−1]": 39}, "hole_density_of_states_mass_mₑ": 9.1, "effective_density_of_valence_states_at_300_K_per_cm3": 6.9e+20, "valence_top_at": "near k = (0.45, 0.3, −0.26)", "distance_to_the_next_valence_band_eV": 0.0}, "ground_state": {"method": "r²SCAN+rVV10", "program": "dft", "energy_above_hull_meV_per_atom": 224, "magnetic_order": "none"}, "notes_on_the_results": {"notes": ["Electrons, whose edge lies at Γ: 9.61 mₑ at 5° from [10−1], 37.4 at 9° from [101] and 54 at 4° from the normal to the ac plane, with a harmonic mean of 20.1. Their density-of-states mass, with all bands and valleys, is 11.5 mₑ. At the edge's own wavevector, the next band lies 0.05 eV higher. Among the states within 0.1 eV of the edge, that vertical distance falls to zero.", "The remaining notes are on the crystal's structure and ground state.", "Its volume ends 6% smaller than in the measured structure from which it began. The calculation leaves out thermal and zero-point expansion."], "on_the_method": {"known_error": "We have no test on crystals of molecules or on bands as narrow as its electrons' and holes', whose masses depend strongly on the functional, and whose real carriers often hop as small polarons."}}, "run_times": {"this_property": ["r²SCAN+rVV10 single point with band energies, 6 runs (68 atoms, 18 k-points): from 12 s (bands at 2 k-points) to 3.0 min (bands at 320 k-points) on 16 vCPUs (Intel Xeon), summing to 8.1 min.", "BoltzTraP2, band interpolation and Boltzmann transport (68 atoms, 10 bands, 421 irreducible k-points): 7 s on 4 vCPUs (AMD EPYC).", "Together these used 2.2 vCPU-hours."]}}